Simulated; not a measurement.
{"formula": "Zn2Al2S5", "space_group": "P2_1", "property": "Raman spectrum", "method": {"name": "harmonic modes at Γ, from force constants, Born charges and Raman tensors by perturbation theory in r²SCAN, with Placzek's formula for a powder's areas at 532 nm and 300 K, off resonance", "program": "The DFT code, with our own scripts for the modes, their symmetries and their areas", "known_error": "In our tests on 40 insulators, half of 110 measured Raman lines were met within 1.4%, and nine in ten within 7%; the line of largest area was the one that is measured strongest in 8 of 10 crystals (whose spectra we took from memory), and no efficiency was set against a measured one."}, "notes": ["Strongest means of largest area. Widths aren't calculated, and a narrow line may stand taller.", "Only a few kinds of bond are examined in naming a mode's motion, so it may also stretch others.", "Stability away from Γ wasn't calculated.", "The remaining notes are on the crystal's structure and ground state.", "The gap in r²SCAN is typically 20 to 30% too narrow, by our tests."], "values": {"lines_allowed_by_symmetry": 51, "strongest_line_cm-1": 182, "strongest_line_percent_of_area": 32, "strongest_line_efficiency_1e-9_per_cm_per_sr": 230, "total_efficiency_1e-9_per_cm_per_sr": 720, "lines": [{"frequency_cm-1": 78, "symmetry": "A", "area_percent_of_strongest": "<1", "kinetic_energy_and_motion": "Zn 56%, S 35%"}, {"frequency_cm-1": 84, "symmetry": "A", "area_percent_of_strongest": 2, "kinetic_energy_and_motion": "Zn 57%, S 33%"}, {"frequency_cm-1": 87, "symmetry": "B", "area_percent_of_strongest": 2, "kinetic_energy_and_motion": "Zn 64%, S 29%"}, {"frequency_cm-1": 89, "symmetry": "B", "area_percent_of_strongest": 3, "kinetic_energy_and_motion": "Zn 65%, S 29%"}, {"frequency_cm-1": 95, "symmetry": "A", "area_percent_of_strongest": 4, "kinetic_energy_and_motion": "Zn 63%, S 28%"}, {"frequency_cm-1": 97, "symmetry": "A", "area_percent_of_strongest": 6, "kinetic_energy_and_motion": "Zn 65%, S 29%"}, {"frequency_cm-1": 113, "symmetry": "B", "area_percent_of_strongest": "<1", "kinetic_energy_and_motion": "Zn 64%, S 30%"}, {"frequency_cm-1": 114, "symmetry": "A", "area_percent_of_strongest": 18, "kinetic_energy_and_motion": "Zn 63%, S 26%"}, {"frequency_cm-1": 120, "symmetry": "B", "area_percent_of_strongest": 1, "kinetic_energy_and_motion": "S 45%, Zn 40%"}, {"frequency_cm-1": 124, "symmetry": "A", "area_percent_of_strongest": 14, "kinetic_energy_and_motion": "S 48%, Zn 35%, Al 17%"}, {"frequency_cm-1": 132, "symmetry": "B", "area_percent_of_strongest": 1, "kinetic_energy_and_motion": "Zn 58%, S 35%"}, {"frequency_cm-1": 132, "symmetry": "A", "area_percent_of_strongest": 9, "kinetic_energy_and_motion": "S 49%, Zn 36%"}, {"frequency_cm-1": 136, "symmetry": "B", "area_percent_of_strongest": "<1", "kinetic_energy_and_motion": "Zn 46%, S 37%, Al 17%"}, {"frequency_cm-1": 150, "symmetry": "A", "area_percent_of_strongest": 6, "kinetic_energy_and_motion": "S 53%, Al 29%, Zn 18%"}, {"frequency_cm-1": 162, "symmetry": "B", "area_percent_of_strongest": "<1", "kinetic_energy_and_motion": "S 63%, Al 21%, Zn 15%"}, {"frequency_cm-1": 170, "symmetry": "A", "area_percent_of_strongest": 16, "kinetic_energy_and_motion": "S 47%, Al 33%, Zn 20%"}, {"frequency_cm-1": 171, "symmetry": "B", "area_percent_of_strongest": "<1", "kinetic_energy_and_motion": "S 70%, Al 20%"}, {"frequency_cm-1": 182, "symmetry": "A", "area_percent_of_strongest": 100, "kinetic_energy_and_motion": "S 70%, Al 23%"}, {"frequency_cm-1": 186, "symmetry": "B", "area_percent_of_strongest": 3, "kinetic_energy_and_motion": "S 61%, Al 31%"}, {"frequency_cm-1": 195, "symmetry": "A", "area_percent_of_strongest": 14, "kinetic_energy_and_motion": "S 64%, Al 34%"}, {"frequency_cm-1": 204, "symmetry": "B", "area_percent_of_strongest": "<1", "kinetic_energy_and_motion": "Zn 38%, S 37%, Al 24%"}, {"frequency_cm-1": 219, "symmetry": "A", "area_percent_of_strongest": 61, "kinetic_energy_and_motion": "S 70%, Zn 18%"}, {"frequency_cm-1": 237, "symmetry": "A", "area_percent_of_strongest": 6, "kinetic_energy_and_motion": "S 64%, Zn 25%; stretches Zn–S"}, {"frequency_cm-1": 259, "symmetry": "B", "area_percent_of_strongest": "<1", "kinetic_energy_and_motion": "S 80%; stretches Zn–S"}, {"frequency_cm-1": 265, "symmetry": "B", "area_percent_of_strongest": 1, "kinetic_energy_and_motion": "S 69%, Zn 27%; stretches Zn–S"}, {"frequency_cm-1": 270, "symmetry": "A", "area_percent_of_strongest": 2, "kinetic_energy_and_motion": "S 80%, Zn 15%; stretches Zn–S"}, {"frequency_cm-1": 274, "symmetry": "A", "area_percent_of_strongest": "<1", "kinetic_energy_and_motion": "S 75%, Zn 21%; stretches Zn–S"}, {"frequency_cm-1": 283, "symmetry": "B", "area_percent_of_strongest": "<1", "kinetic_energy_and_motion": "S 77%, Zn 15%; stretches Zn–S"}, {"frequency_cm-1": 290, "symmetry": "B", "area_percent_of_strongest": 1, "kinetic_energy_and_motion": "S 71%, Zn 18%; stretches Zn–S"}, {"frequency_cm-1": 295, "symmetry": "A", "area_percent_of_strongest": 4, "kinetic_energy_and_motion": "S 69%, Zn 20%; stretches Zn–S"}, {"frequency_cm-1": 299, "symmetry": "B", "area_percent_of_strongest": "<1", "kinetic_energy_and_motion": "S 82%; stretches Zn–S"}, {"frequency_cm-1": 302, "symmetry": "A", "area_percent_of_strongest": 1, "kinetic_energy_and_motion": "S 85%; stretches Zn–S"}, {"frequency_cm-1": 313, "symmetry": "B", "area_percent_of_strongest": "<1", "kinetic_energy_and_motion": "S 73%, Zn 17%; stretches Zn–S"}, {"frequency_cm-1": 329, "symmetry": "A", "area_percent_of_strongest": 12, "kinetic_energy_and_motion": "S 89%; stretches Zn–S"}, {"frequency_cm-1": 331, "symmetry": "A", "area_percent_of_strongest": 5, "kinetic_energy_and_motion": "S 94%; stretches Zn–S"}, {"frequency_cm-1": 332, "symmetry": "B", "area_percent_of_strongest": 3, "kinetic_energy_and_motion": "S 83%, Zn 16%; stretches Zn–S"}, {"frequency_cm-1": 337, "symmetry": "A", "area_percent_of_strongest": 2, "kinetic_energy_and_motion": "S 79%, Zn 16%; stretches Zn–S"}, {"frequency_cm-1": 356, "symmetry": "B", "area_percent_of_strongest": "<1", "kinetic_energy_and_motion": "S 93%"}, {"frequency_cm-1": 361, "symmetry": "B", "area_percent_of_strongest": "<1", "kinetic_energy_and_motion": "S 95%; stretches Al–S"}, {"frequency_cm-1": 417, "symmetry": "A", "area_percent_of_strongest": "<1", "kinetic_energy_and_motion": "Al 60%, S 40%; stretches Al–S"}, {"frequency_cm-1": 419, "symmetry": "B", "area_percent_of_strongest": "<1", "kinetic_energy_and_motion": "Al 55%, S 45%; stretches Al–S"}, {"frequency_cm-1": 422, "symmetry": "A", "area_percent_of_strongest": "<1", "kinetic_energy_and_motion": "Al 63%, S 37%; stretches Al–S"}, {"frequency_cm-1": 428, "symmetry": "B", "area_percent_of_strongest": 1, "kinetic_energy_and_motion": "S 51%, Al 49%; stretches Al–S"}, {"frequency_cm-1": 434, "symmetry": "B", "area_percent_of_strongest": "<1", "kinetic_energy_and_motion": "Al 59%, S 41%; stretches Al–S"}, {"frequency_cm-1": 437, "symmetry": "A", "area_percent_of_strongest": 1, "kinetic_energy_and_motion": "S 51%, Al 49%; stretches Al–S"}, {"frequency_cm-1": 441, "symmetry": "B", "area_percent_of_strongest": "<1", "kinetic_energy_and_motion": "Al 65%, S 34%; stretches Al–S"}, {"frequency_cm-1": 442, "symmetry": "A", "area_percent_of_strongest": 1, "kinetic_energy_and_motion": "S 53%, Al 47%; stretches Al–S"}, {"frequency_cm-1": 452, "symmetry": "A", "area_percent_of_strongest": 2, "kinetic_energy_and_motion": "Al 59%, S 41%; stretches Al–S"}, {"frequency_cm-1": 459, "symmetry": "B", "area_percent_of_strongest": "<1", "kinetic_energy_and_motion": "Al 61%, S 39%; stretches Al–S"}, {"frequency_cm-1": 472, "symmetry": "A", "area_percent_of_strongest": "<1", "kinetic_energy_and_motion": "Al 56%, S 43%; stretches Al–S"}, {"frequency_cm-1": 478, "symmetry": "B", "area_percent_of_strongest": "<1", "kinetic_energy_and_motion": "Al 62%, S 38%; stretches Al–S"}], "optical_modes_by_where_symmetry_allows_them": {"Raman and infrared": "26A + 25B"}, "mean_electronic_permittivity": 4.84}, "structure": {"cell": {"a": 6.508, "b": 6.148, "c": 9.895, "beta": 109.16}, "sites": [["Zn", "2a", 0.0304, 0, 0.3893], ["Zn", "2a", 0.2388, 0.9863, 0.8077], ["Al", "2a", 0.1614, 0.4996, -0.0001], ["Al", "2a", 0.3712, 0.4972, 0.3968], ["S", "2a", 0.0406, 0.6156, 0.4009], ["S", "2a", 0.1639, 0.1299, 0.0037], ["S", "2a", 0.2433, 0.6119, 0.8091], ["S", "2a", 0.3758, 0.1286, 0.4057], ["S", "2a", 0.4276, 0.6228, 0.1983]], "relaxed_in": "r²SCAN", "starting_structure": "a calculated one from the Materials Project"}, "ground_state": {"method": "r²SCAN", "program": "dft", "energy_above_hull_meV_per_atom": 15, "magnetic_order": "none"}, "notes_on_the_results": {"notes": ["In the vibration at 182 cm⁻¹, with the largest move of an atom taken as 0.1 Å, the first-order changes of length include 0.00 to +0.02 Å for Al–S (2.23 to 2.28 Å long, and changing most at 2.28) and 0.00 to +0.04 Å for Zn–S (2.28 to 2.39 Å long, and changing most at 2.32).", "For the three strongest lines, the sites with at least 15% of the kinetic energy are: S5 (36%) and Al2 (21%) in the A line at 182 cm⁻¹; S2 (23%), S5 (23%) and S3 (16%) in the A line at 219 cm⁻¹; Zn1 (36%) and Zn2 (27%) in the A line at 114 cm⁻¹. An element's sites are numbered in the structure's order.", "Polar modes are given at their transverse frequencies, with only the Raman area that is scattered within about 15 cm⁻¹ of those. Their longitudinal and oblique waves scatter at other frequencies, up to 511 cm⁻¹, and are left out of the lines, the total and the shares."]}, "run_times": {"this_property": ["r²SCAN DFPT Γ-point phonons, permittivity and Born charges with their ground state (18 atoms, 24 k-points, further k-points of its own for the field's response): 4.8 min on 4 vCPUs (Intel Xeon Platinum 8259CL).", "r²SCAN DFPT Raman tensors and χ⁽²⁾ with their ground state (18 atoms, 18 k-points, further k-points of its own for the field's response): 4.3 min on 16 vCPUs (Intel Xeon).", "Together these used 88 vCPU-minutes."]}}